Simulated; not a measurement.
{"material": "amorphous SiO₂/largely crystalline HfO₂ with an oxide layer of 75% Ba and 25% Pb", "family": "dipole layers between amorphous silica and largely crystalline hafnia", "design": {"dopant": "Pb", "codopant": "Ba", "share": 75}, "added_cations_1e14_per_cm2": {"Ba": 5.44, "Pb": 1.81}, "method": "Learned potentials made this structure. NEP89 quenched the two films, and PET-MAD relaxed them, and then, with every mass set to 25 u, melted the middle of the stack at 5000 K, held it at 3200 K for 4.5 ps, cooled it to 1400 K in 9 ps and then to 100 K, and relaxed it. r²SCAN at 500 eV (PAW, Γ point, dipole correction) then relaxed it for up to 12 steps, towards 0.12 eV/Å. Atoms tagged 0 stayed where the potentials put them, and those tagged 2 moved as one body. The undoped stacks' and crystalline oxides' values were calculated beforehand in the DFT code, with the same PAW files. A threshold shift is the vacuum step of a blank, which is the same stack with a layer of HfO₂, less this stack's.", "check_against_measurements": "This method missed its check: for six elements, differences between mean shifts were 0.32 V off, where 0.25 was allowed and predicting no change gives 0.44. That supports a large change's direction, and not its size. The other quantities are unchecked. No measured shift was compared for Ba. No measured shift was compared for Pb.", "limits": "There is no silicon channel, gate metal or fixed charge, and the layer was put at the interface by hand. The potentials have no explicit long-range electrostatics. PET-MAD's energies favour large dipoles more than r²SCAN's do, so it probably exaggerates differences between layers. The slab's free faces can set its gap. The melt's height is fixed by an assumed volume for each oxide, which the added thickness mostly repeats.", "note": "This is one small glass. Its step scatters from glass to glass by 0.6 to 1.2 V, depending on the layer, so only the mean of many is a prediction. A state's shares are as the DFT code divides it among the atoms, and another division would give other shares.", "zero_of_the_shifts": "The blank only adds HfO₂ to HfO₂, which should shift nothing, yet its vacuum step lies 0.26 ± 0.05 V from that of the stack with no layer, for an unknown cause. So the zero of these shifts is unsure by about that much, and those from the blank were mostly more negative than the measured ones.", "threshold_shift_of_all_cells_V": {"mean": -1.368, "standard_error": 0.085, "cells": 128, "mean_from_the_stack_with_no_layer": -1.103}, "r2SCAN": {"vacuum_step_hafnia_less_silica_eV": 0.493, "slab_gap_eV": 3.597, "highest_filled_state_shares": {"O": 0.95, "Si": 0.0, "Hf": 0.05, "Pb": 0.0, "Ba": 0.0}, "lowest_empty_state_shares": {"O": 0.63, "Si": 0.13, "Hf": 0.01, "Pb": 0.04, "Ba": 0.19}, "threshold_shift_V": -1.859, "largest_force_left_eV_per_angstrom": 0.8, "dopants": {"Ba": {"effective_coordination_number": 4.94, "oxygen_bond_angstrom": 2.711, "share_of_its_oxygens_on_Si": 0.41, "share_of_its_oxygens_on_Hf": 0.62}, "Pb": {"effective_coordination_number": 3.59, "oxygen_bond_angstrom": 2.362, "share_of_its_oxygens_on_Si": 0.33, "share_of_its_oxygens_on_Hf": 0.83}}, "Si_O_Si_bridges": 41, "oxygens_on_one_Si": 14, "O_O_bonds": 0}, "structure_from_the_learned_potentials": {"cell_angstrom": [10.5, 10.5, 30.0], "elements": "O O O O O Si Si O Si Si Si Si O O O O O O Si O O O Si O Si Si O Si Si O O O O O O Si O O O O Si O O O O Si Si Si O O O Si Si Si O O O O O O O Si O O O Si O O Si Si O O Hf O O O Hf Hf O O O O Hf O O Hf O O Hf O Hf O O O Hf O O O O O Hf Hf O O O O O O O Hf O O O O O O O Hf Hf Hf Hf O O O O O Hf O O Hf Hf O O Hf Hf O O Hf Hf O Hf Hf O O Pb Ba O Ba O O O Ba O Ba Pb O Ba O O Ba", "tags": "0001110111010010110000111011001110100011000101001010110000100111100011111221121121211121112222111222211222222112111211222111222222121121121112211111111111111111", "positions_angstrom": [[0.65, 7.372, 8.75], [7.923, 1.244, 8.979], [8.606, 9.774, 5.966], [8.703, 9.542, 13.915], [2.091, 6.942, 13.576], [8.007, 6.628, 10.089], [7.054, 9.508, 6.408], [5.608, 4.429, 11.948], [7.934, 2.852, 9.321], [6.073, 5.892, 12.483], [3.577, 5.791, 7.341], [0.884, 9.577, 16.12], [9.646, 9.429, 8.273], [1.666, 3.479, 5.414], [8.914, 8.014, 10.288], [0.365, 2.667, 7.512], [10.297, 4.296, 12.47], [2.721, 5.543, 11.434], [6.63, 6.561, 7.144], [2.725, 1.775, 7.035], [2.504, 6.864, 6.742], [7.392, 6.573, 8.588], [8.351, 9.874, 15.448], [1.37, 10.17, 14.709], [5.154, 3.282, 10.936], [6.426, 0.661, 8.716], [3.066, 0.016, 11.07], [10.071, 4.236, 10.905], [10.016, 9.482, 6.705], [9.395, 3.806, 5.641], [9.095, 2.999, 10.417], [9.129, 5.508, 10.383], [5.342, 9.94, 12.388], [0.58, 0.2, 6.522], [5.554, 0.298, 9.988], [1.262, 1.297, 7.525], [8.175, 3.65, 7.954], [7.003, 2.709, 5.715], [6.432, 3.133, 9.917], [3.736, 3.52, 10.178], [0.353, 3.848, 6.365], [1.536, 0.612, 8.954], [5.041, 6.431, 7.432], [0.723, 1.204, 11.508], [3.737, 4.37, 6.595], [3.059, 5.845, 12.986], [5.783, 1.675, 6.024], [3.136, 2.977, 6.03], [4.877, 1.94, 11.801], [4.432, 2.27, 5.297], [1.087, 7.935, 16.37], [7.929, 3.869, 6.367], [2.549, 4.65, 10.116], [1.499, 0.24, 10.542], [6.676, 9.743, 7.981], [6.801, 7.912, 6.239], [5.627, 1.62, 7.658], [6.175, 0.134, 5.582], [4.607, 6.501, 12.968], [0.434, 5.36, 6.982], [0.163, 8.031, 6.289], [10.264, 8.519, 9.461], [0.67, 9.288, 10.549], [7.111, 5.884, 13.68], [1.784, 10.334, 17.27], [0.928, 6.899, 7.195], [2.892, 5.455, 8.772], [7.207, 5.324, 6.257], [4.638, 0.385, 11.339], [2.871, 4.295, 15.524], [0.998, 4.16, 10.076], [2.829, 2.69, 15.852], [8.512, 1.552, 20.315], [1.563, 0.157, 22.69], [10.308, 8.262, 24.7], [4.77, 1.795, 18.629], [1.661, 5.745, 20.454], [3.311, 1.573, 23.174], [9.757, 9.785, 16.311], [8.827, 10.058, 20.114], [6.812, 0.204, 24.645], [10.442, 1.562, 21.008], [10.309, 6.822, 23.177], [4.051, 8.025, 16.353], [9.199, 5.2, 18.458], [8.895, 5.3, 20.478], [5.059, 7.936, 22.887], [4.837, 0.415, 16.451], [10.108, 6.712, 17.411], [6.503, 10.3, 18.531], [5.06, 9.41, 24.275], [8.571, 5.408, 22.691], [3.31, 0.204, 24.647], [8.557, 7.934, 22.889], [5.59, 9.085, 17.075], [3.32, 1.38, 21.015], [1.611, 5.119, 16.168], [6.806, 8.262, 24.703], [5.06, 2.688, 22.883], [6.811, 5.453, 24.646], [5.06, 4.159, 24.274], [1.658, 2.642, 20.482], [3.841, 9.395, 19.245], [10.313, 5.453, 24.65], [3.31, 5.455, 24.648], [3.311, 8.264, 24.701], [8.571, 0.156, 22.691], [1.562, 5.407, 22.691], [10.312, 0.202, 24.648], [7.625, 8.57, 19.653], [7.979, 3.609, 20.428], [8.56, 2.685, 22.888], [3.116, 7.087, 21.096], [10.404, 6.763, 21.044], [3.949, 6.244, 18.733], [1.559, 7.935, 22.89], [1.336, 6.517, 18.589], [2.876, 6.58, 17.108], [3.308, 6.824, 23.176], [6.808, 6.824, 23.177], [1.56, 9.409, 24.276], [6.123, 7.711, 18.445], [8.295, 1.821, 18.377], [2.898, 4.187, 20.548], [5.065, 0.161, 22.69], [10.312, 3.012, 24.698], [8.56, 9.408, 24.276], [6.808, 3.014, 24.7], [1.563, 2.685, 22.886], [1.562, 4.158, 24.275], [5.019, 0.368, 20.306], [3.312, 3.013, 24.7], [7.299, 6.691, 20.698], [3.118, 1.347, 17.354], [6.809, 1.575, 23.175], [9.133, 7.945, 18.488], [4.083, 5.141, 16.167], [8.563, 4.159, 24.275], [4.627, 7.739, 19.933], [6.595, 1.452, 20.999], [6.567, 1.571, 17.28], [10.311, 1.572, 23.174], [5.061, 5.409, 22.689], [1.844, 2.177, 18.616], [9.198, 3.47, 17.014], [3.537, 9.013, 13.964], [7.679, 0.837, 15.754], [9.927, 6.709, 13.612], [9.091, 6.004, 15.872], [0.293, 4.212, 20.439], [5.947, 9.084, 20.76], [0.918, 2.152, 13.704], [6.809, 6.673, 11.194], [0.848, 9.414, 20.276], [6.703, 5.795, 15.968], [7.189, 8.807, 15.956], [7.918, 10.248, 11.796], [2.926, 4.423, 13.861], [6.9, 3.497, 16.804], [5.386, 4.06, 20.183]]}, "structure_after_r2SCAN": {"cell_angstrom": [10.5, 10.5, 30.0], "elements": "O O O O O Si Si O Si Si Si Si O O O O O O Si O O O Si O Si Si O Si Si O O O O O O Si O O O O Si O O O O Si Si Si O O O Si Si Si O O O O O O O Si O O O Si O O Si Si O O Hf O O O Hf Hf O O O O Hf O O Hf O O Hf O Hf O O O Hf O O O O O Hf Hf O O O O O O O Hf O O O O O O O Hf Hf Hf Hf O O O O O Hf O O Hf Hf O O Hf Hf O O Hf Hf O Hf Hf O O Pb Ba O Ba O O O Ba O Ba Pb O Ba O O Ba", "tags": "0001110111010010110000111011001110100011000101001010110000100111100011111221121121211121112222111222211222222112111211222111222222121121121112211111111111111111", "positions_angstrom": [[0.65, 7.372, 8.75], [7.923, 1.244, 8.979], [8.606, 9.774, 5.966], [9.185, 10.847, 13.867], [2.167, 7.136, 13.465], [8.046, 6.624, 10.074], [7.054, 9.508, 6.408], [5.695, 4.435, 12.027], [7.957, 2.86, 9.326], [6.158, 5.926, 12.514], [3.577, 5.791, 7.341], [1.273, 10.136, 16.124], [9.646, 9.429, 8.273], [1.666, 3.479, 5.414], [8.948, 8.007, 10.294], [0.365, 2.667, 7.512], [10.302, 4.381, 12.426], [2.75, 5.555, 11.472], [6.63, 6.561, 7.144], [2.725, 1.775, 7.035], [2.504, 6.864, 6.742], [7.392, 6.573, 8.588], [8.758, 10.758, 15.405], [1.827, 10.605, 14.696], [5.214, 3.314, 10.997], [6.426, 0.661, 8.716], [3.126, 0.024, 11.053], [10.11, 4.258, 10.866], [10.016, 9.482, 6.705], [9.395, 3.806, 5.641], [9.152, 2.987, 10.392], [9.168, 5.49, 10.277], [5.468, 9.989, 12.399], [0.58, 0.2, 6.522], [5.574, 0.32, 9.988], [1.262, 1.297, 7.525], [8.175, 3.65, 7.954], [7.003, 2.709, 5.715], [6.488, 3.151, 9.965], [3.826, 3.592, 10.204], [0.353, 3.848, 6.365], [1.536, 0.612, 8.954], [5.041, 6.431, 7.432], [0.783, 1.279, 11.473], [3.737, 4.37, 6.595], [3.143, 5.992, 12.991], [5.783, 1.675, 6.024], [3.136, 2.977, 6.03], [4.914, 1.958, 11.809], [4.432, 2.27, 5.297], [1.461, 8.501, 16.343], [7.929, 3.869, 6.367], [2.604, 4.678, 10.151], [1.561, 0.271, 10.555], [6.676, 9.743, 7.981], [6.801, 7.912, 6.239], [5.627, 1.62, 7.658], [6.175, 0.134, 5.582], [4.699, 6.6, 12.892], [0.434, 5.36, 6.982], [0.163, 8.031, 6.289], [10.282, 8.53, 9.468], [0.663, 9.34, 10.549], [7.204, 5.984, 13.704], [2.069, 10.931, 17.297], [0.928, 6.899, 7.195], [2.892, 5.455, 8.772], [7.207, 5.324, 6.257], [4.705, 0.397, 11.364], [3.108, 4.746, 15.695], [1.055, 4.175, 10.08], [3.18, 3.208, 16.163], [8.884, 2.47, 20.494], [2.005, 1.139, 22.819], [10.749, 9.244, 24.829], [5.295, 2.503, 18.788], [2.136, 6.7, 20.47], [3.752, 2.556, 23.302], [10.143, 10.37, 16.234], [9.081, 10.947, 20.223], [7.253, 1.186, 24.774], [10.826, 2.502, 21.135], [10.75, 7.804, 23.306], [4.384, 8.656, 16.458], [9.477, 6.039, 18.553], [9.354, 6.229, 20.614], [5.5, 8.919, 23.015], [5.229, 1.057, 16.577], [10.324, 7.504, 17.443], [7.131, 10.878, 18.258], [5.501, 10.392, 24.404], [9.012, 6.39, 22.82], [3.751, 1.187, 24.775], [8.998, 8.916, 23.018], [6.061, 9.763, 16.907], [3.737, 2.395, 21.194], [1.874, 5.629, 16.304], [7.247, 9.245, 24.832], [5.501, 3.67, 23.012], [7.253, 6.435, 24.774], [5.501, 5.142, 24.403], [2.056, 3.573, 20.627], [4.016, 10.555, 19.272], [10.754, 6.436, 24.779], [3.751, 6.437, 24.777], [3.752, 9.246, 24.83], [9.012, 1.139, 22.82], [2.003, 6.389, 22.82], [10.753, 1.184, 24.777], [7.939, 9.448, 19.646], [8.411, 4.534, 20.608], [9.002, 3.668, 23.017], [3.551, 8.102, 21.173], [10.88, 7.72, 21.147], [4.033, 7.1, 18.875], [2.001, 8.917, 23.019], [1.537, 7.244, 18.577], [3.11, 7.199, 17.136], [3.75, 7.807, 23.304], [7.249, 7.806, 23.306], [2.002, 10.392, 24.405], [6.327, 8.5, 18.472], [8.573, 2.703, 18.575], [3.318, 5.104, 20.619], [5.506, 1.143, 22.819], [10.753, 3.995, 24.827], [9.002, 10.391, 24.404], [7.25, 3.996, 24.828], [2.004, 3.667, 23.015], [2.004, 5.141, 24.404], [5.355, 1.339, 20.565], [3.754, 3.995, 24.829], [7.777, 7.629, 20.76], [3.51, 1.801, 17.644], [7.25, 2.558, 23.304], [9.421, 8.783, 18.504], [4.32, 5.75, 16.159], [9.005, 5.141, 24.404], [4.796, 8.79, 19.769], [6.979, 2.386, 21.145], [6.938, 2.291, 17.404], [10.753, 2.554, 23.303], [5.502, 6.392, 22.818], [2.301, 2.746, 18.901], [9.556, 4.275, 17.123], [3.694, 9.115, 13.98], [8.143, 1.678, 15.885], [10.064, 6.741, 13.573], [9.337, 6.63, 15.926], [0.73, 5.174, 20.507], [6.146, 9.988, 20.695], [0.845, 2.273, 13.79], [6.87, 6.625, 11.18], [1.111, 10.365, 20.451], [6.868, 6.292, 15.996], [7.61, 9.608, 15.65], [8.296, 10.628, 11.705], [3.052, 4.695, 14.005], [7.256, 4.217, 16.805], [5.823, 5.064, 20.35]]}, "run_times": ["melt and quench of 2 cells with the learned potential PET-MAD, 64 runs (160 atoms): 2,989 to 5,808 s each on 4 vCPUs (AMD EPYC, Intel Xeon).", "r²SCAN relaxation, 128 runs (160 atoms): 133 to 1,210 s each on 16 vCPUs (AMD EPYC, Intel Xeon).", "HSE06 single point, 4 runs (160 atoms): 426 to 1,100 s each on 16 vCPUs (AMD EPYC, Intel Xeon)."]}